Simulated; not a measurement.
{"formula": "C12H12Cl2CuN4O10", "space_group": "P-1", "property": "band gap", "method": {"name": "HSE06, without phonons or spin–orbit coupling", "program": "dft", "known_error": "In our tests on nine magnetic oxides of copper, HSE06's gap was always wider than the measured one, by 1.4 eV on average."}, "notes": ["The least direct gap is taken within one spin.", "Excitations within a partly filled d shell can absorb light far below this gap.", "Coordinates of k are in the reciprocal axes of the conventional cell.", "The remaining notes are on the crystal's structure and ground state.", "r²SCAN+rVV10 can choose the wrong magnetic order, or give one to a crystal that really has none."], "caution": "The crystal's structure or ground state is in some doubt; see the notes after the results.", "structure": {"cell": {"a": 5.638, "b": 8.895, "c": 9.211, "alpha": 95.35, "beta": 101.72, "gamma": 108.47}, "sites": [["Cu", "1a", 0, 0, 0], ["C", "2i", 0.0153, 0.6778, 0.2901], ["C", "2i", 0.0151, 0.2021, 0.7889], ["C", "2i", 0.1569, 0.5876, 0.2442], ["C", "2i", 0.1555, 0.0926, 0.7548], ["C", "2i", 0.2192, 0.7424, 0.0464], ["C", "2i", 0.2601, 0.6208, 0.1216], ["O", "2i", 0.1842, -0.0027, 0.8446], ["O", "2i", 0.2637, 0.6557, 0.6228], ["O", "2i", 0.3278, 0.3218, 0.4236], ["O", "2i", 0.3631, 0.255, 0.1752], ["O", "2i", 0.4188, 0.0881, 0.3567], ["N", "2i", 0.0844, 0.8284, 0.0914], ["N", "2i", 0.2469, 0.0957, 0.6347], ["H", "2i", 0.0672, 0.3472, 0.6147], ["H", "2i", 0.1845, 0.493, 0.3043], ["H", "2i", 0.2359, 0.175, 0.5632], ["H", "2i", 0.2936, 0.772, 0.9492], ["H", "2i", 0.3482, 0.0217, 0.6179], ["H", "2i", 0.3696, 0.5519, 0.0827], ["Cl", "2i", 0.4646, 0.254, 0.3333]], "relaxed_in": "r²SCAN+rVV10", "starting_structure": "a measured one from the Crystallography Open Database"}, "values": {"band_gap_eV": 4.19, "gap_type": "indirect, but nearly direct", "valence_top_at": "zone-boundary point k = (0.5, 0, −0.5)", "conduction_bottom_at": "zone-boundary point k = (−0.5, 0.5, 0.5)", "least_direct_gap_eV": 4.21, "least_direct_gap_at": "zone-boundary point k = (−0.5, 0.5, 0.5)", "sizes_of_the_largest_moments_within_atomic_spheres_μB": {"Cu": 0.74}}, "ground_state": {"method": "r²SCAN+rVV10", "program": "dft", "energy_above_hull_meV_per_atom": 565, "band_gap_eV": 2.04, "magnetic_order": "ferromagnetic", "kind_of_order_is_decided_in_this_method": false}, "notes_on_the_results": {"notes": ["Both edges belong to the majority spin.", "The remaining notes are on the crystal's structure and ground state.", "Its volume ends 8% smaller than in the measured structure from which it began. The calculation leaves out thermal and zero-point expansion.", "The magnetic order is undecided, since the lowest states are too close to rank with confidence."]}, "run_times": {"this_property": ["HSE06 single point with band energies (41 atoms, 20 k-points, bands at 6 k-points, spin-polarised): 52 s on 16 vCPUs (AMD EPYC)."]}}